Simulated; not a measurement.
{"formula": "BaCuTeF", "space_group": "P4/nmm", "property": "relaxed structure and ground state", "method": {"name": "rVV10", "program": "VASP 6.6.1", "in_general": "The crystal is relaxed with density functional theory in VASP, a plane-wave PAW code, using rVV10, a nonlocal van der Waals functional, with spin. DFT starts from a learned potential's guess (PET-MAD or PET-OMat) where that lies near the starting structure, and from the starting structure too where the guess goes far. A few collinear magnetic orders are tried wherever a moment survives, and the relaxation keeps the starting symmetry unless such an order lowers it. All this is at 0 K, for perfectly ordered crystals, without zero-point energy, spin–orbit coupling or a Hubbard U. VASP gives the energies, forces and stresses, and our own optimiser moves the atoms and the cell, with the stress corrected for the finite cutoff.", "caveats": ["Spin–orbit coupling, which is left out, may narrow this gap. In our tests on 257 tellurides, pooled over methods from PBE and r²SCAN to hybrids and G₀W₀, it took 0.2 eV off the gap in the median, and up to 0.6."]}, "values": {"volume_Å3_per_atom": 23.51, "density_g_per_cm3": 6.13, "formation_energy_eV_per_atom": -1.99, "band_gap_eV": 0.94, "least_direct_gap_eV": 0.94, "magnetic_order": "none"}, "structure": {"origin_choice": 2, "cell": {"a": 4.474, "c": 9.398}, "sites": [["Ba", "2c", 0.25, 0.25, 0.3449], ["Cu", "2a", 0.75, 0.25, 0], ["Te", "2c", 0.25, 0.25, 0.8354], ["F", "2b", 0.75, 0.25, 0.5]], "relaxed_in": "rVV10", "starting_structure": "a calculated one from the Materials Project", "before_relaxation": {"space_group": "P4/nmm", "origin_choice": 2, "cell": {"a": 4.449, "c": 9.527}, "sites": [["Ba", "2c", 0.25, 0.25, 0.3412], ["Cu", "2a", 0.75, 0.25, 0], ["Te", "2c", 0.25, 0.25, 0.8409], ["F", "2b", 0.75, 0.25, 0.5]]}}, "notes_on_the_results": {"notes": ["Relaxed BaCuTeF: space group P4/nmm, 8 atoms in the primitive cell, 23.51 Å³ per atom, 6.13 g/cm³", "Neighbours: Ba has 4 F at 2.67 Å and 4 Te at 3.59 Å [BaF₄Te₄ square antiprism]. Cu has 4 Te at 2.72 Å and 4 Cu at 3.16 Å [CuTe₄ tetrahedron]. Te has 4 Cu at 2.72 Å and 4 Ba at 3.59 Å. F has 4 Ba at 2.67 Å. The shortest Ba–Cu distance is 3.94 Å.", "Formation energy: −1.990 eV per atom, from bcc Ba (space group Im-3m), fcc Cu (space group Fm-3m), trigonal Te (space group P3_121) and F₂ molecules.", "Magnetism: no moments survive from a start with parallel spins.", "Band gap (rVV10): 0.94 eV, direct, at Γ. Spin–orbit coupling, which is left out, may narrow this gap. In our tests on 257 tellurides, pooled over methods from PBE and r²SCAN to hybrids and G₀W₀, it took 0.2 eV off the gap in the median, and up to 0.6."]}, "run_times": {"this_calculation": ["VASP, rVV10 single point, 3 runs (8 atoms): from 35 s (32 k-points, spin-polarised, light settings) to 62 s (128 k-points) on 16 vCPUs (Intel Xeon), summing to 2.5 min.", "The learned potential PET-OMat, finite-difference Hessian to precondition DFT's relaxation (8 atoms): 10 s on 4 vCPUs (AMD EPYC).", "VASP, rVV10 relaxation (8 atoms, 64 k-points, 3 steps): 96 s on 16 vCPUs (Intel Xeon).", "VASP, rVV10 single point with band energies (8 atoms, 100 k-points, bands at 99 k-points): 2.0 min on 16 vCPUs (AMD EPYC).", "Together these used 99 vCPU-minutes."]}}